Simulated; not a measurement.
{"formula": "BaSeO4", "space_group": "P2_1/c", "property": "Bader charges", "method": {"name": "r²SCAN, with Bader's analysis of the density", "program": "our DFT code", "known_error": "In our tests on over 100 crystals, our DFT code's and VASP's mean charges of an element differed by 0.01 e in the median, and by about 0.3 e at most, in perchlorates, where our DFT code's match a calculation with all the electrons."}, "notes": ["A Bader charge is not an oxidation state: in a salt it's usually smaller, and in an alloy it also counts how the atoms share the space.", "Our own script averages the atoms' charges, and gives any maximum of the density on a bond between two like atoms of a non-metal or metalloid to those atoms.", "The remaining notes are on the crystal's structure and ground state.", "The gap in r²SCAN is typically 20 to 30% too narrow, by our tests."], "values": {"mean_charges_e": {"Ba": 1.71, "Se": 2.97, "O": -1.17}, "mean_basin_volumes_Å3": {"Ba": 23.9, "Se": 8.3, "O": 16.8}}, "structure": {"cell": {"a": 7.165, "b": 7.687, "c": 9.114, "beta": 127.55}, "sites": [["Ba", "4e", 0.1774, 0.1618, 0.2809], ["Se", "4e", 0.3027, 0.6693, 0.1897], ["O", "4e", 0.1149, 0.6672, 0.6192], ["O", "4e", 0.2013, 0.5109, 0.2441], ["O", "4e", 0.3119, 0.6197, 0.018], ["O", "4e", 0.4272, 0.2225, 0.1359]], "relaxed_in": "r²SCAN", "starting_structure": "a calculated one from the Alexandria database"}, "ground_state": {"method": "r²SCAN", "program": "our DFT code", "energy_above_hull_meV_per_atom": 6, "magnetic_order": "none"}, "notes_on_the_results": {"notes": ["The remaining notes are on the crystal's structure and ground state.", "The crystal lies 6 meV per atom above another structure of this formula, a measured one (COD 8102886) in space group Pnma."]}, "run_times": {"this_property": ["Our DFT code, r²SCAN single point with Bader charges (24 atoms, 96 k-points): 18 s on 16 vCPUs (AMD EPYC)."]}}